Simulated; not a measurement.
{"formula": "VPd5P", "space_group": "P4/mmm", "property": "magnetocrystalline anisotropy and orbital moments", "method": {"name": "r²SCAN with spin–orbit coupling, in the projected form, by second variation, summed by tetrahedra", "program": "dft", "known_error": "On 20 ferromagnetic metals in our tests, given their measured structures and orders, it had the measured easy direction for 16 and the anisotropy constant within a factor of two for 10, but another order can reverse its sign. r²SCAN has no unique form for spins that can tilt. On 60 random magnets with small cells, in the DFT code but with smearing, older PAW data and coarser k-meshes, the spin–orbit part in its multicollinear form, which we trust less, differed from the projected form's by a median of 21%, and had the other sign for 6. In the projected form, second variation came within 10% of self-consistent runs for 56 of the 58 of those that had both."}, "notes": ["The anisotropy field is 2K/M, the magnetic hardness is √(K/μ₀M²), and the bound on the energy product is for a coercivity as large as that field.", "The anisotropy is for 0 K, and includes the dipolar energy. We haven't tested the orbital moments against measurements.", "An element's sites are numbered as they come in the structure.", "The remaining notes are on the crystal's structure and ground state.", "r²SCAN can give a metal moments that are too large, or that the real one lacks, and can choose the wrong order."], "values": {"anisotropy_constant_MJ_per_m3": 0.13, "anisotropy_energy_meV_per_magnetic_atom": 0.083, "easy_axis": "c", "direction_is_clear_of_the_k_point_error": true, "anisotropy_field_T": 1.3, "magnetic_hardness_parameter": 1.64, "bound_on_the_energy_product_kJ_per_m3": 12, "spin_magnetisation_T": 0.25, "orbital_moments_μB": {"spins along c": {"V": 0.006, "Pd1": -0.01}, "spins along a": {"V": 0.004, "Pd1": -0.01}}}, "structure": {"cell": {"a": 3.898, "c": 6.835}, "sites": [["V", "1a", 0, 0, 0], ["Pd", "1c", 0.5, 0.5, 0], ["Pd", "4i", 0, 0.5, 0.2909], ["P", "1d", 0.5, 0.5, 0.5]], "relaxed_in": "r²SCAN", "starting_structure": "a calculated one from the Alexandria database"}, "ground_state": {"method": "r²SCAN", "program": "dft", "energy_above_hull_meV_per_atom": 0, "magnetic_order": "ferromagnetic"}, "notes_on_the_results": {"notes": ["Spin–orbit coupling is added to the collinear state by second variation. In r²SCAN the spin moments within atomic spheres are V 2.01 μB.", "The easy axis is c. Spins at right angles to it, along a, cost 0.083 meV per magnetic atom more, so K = 0.128 MJ/m³, to within about 0.043 from the k-points and how they are summed.", "In meV per magnetic atom, the energy along a less that along c is made of +0.099 from spin–orbit coupling in second variation with smearing, +0.000 from removing the smearing and −0.016 from the dipolar fields between the atoms (without a sample's shape). Half the change in each element's spin–orbit energy is V +0.050, Pd +0.053, P −0.006. That splits what two elements cause together equally between them, and would add up to the first part if second order were exact.", "Orbital moments are means over a site's atoms, projected on orthogonalised (Löwdin) atomic orbitals, in second variation, and positive where parallel to the atom's spin.", "The dipolar part is summed over the spin density of the run without spin–orbit coupling. It leaves out each atom's field on itself, taking an atom to be all the points that lie nearest to it.", "In its projected form, r²SCAN sees the spin density only along the direction that is being tested, so a tilt of the spins away from that direction has no exchange field.", "The finest k-mesh has 3,456 points. The directions' energies are summed on it by tetrahedra, which have no smearing but converge more slowly with the k-mesh. The density, the spin and orbital moments and the elements' shares have a Gaussian smearing of 0.1 eV. The PAW data and the cutoff, of 429 eV, are the defaults of the DFT code."]}, "run_times": {"this_property": ["r²SCAN single point (7 atoms, 432 k-points, spin-polarised): 32 s on 4 vCPUs (Intel Xeon).", "NumPy and SciPy, dipolar sum over the spin density: 5 s on 4 vCPUs (Intel Xeon).", "r²SCAN single point with force-theorem magnetic anisotropy, continued from the converged state (7 atoms, 432 k-points, 3,456-point k-mesh for the non-self-consistent bands, spin-polarised): 3.6 min on 4 vCPUs (Intel Xeon).", "Together these used 17 vCPU-minutes."]}}